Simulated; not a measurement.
{"formula": "LiMgAlH6", "space_group": "P321", "property": "band gap", "method": {"name": "HSE06, without phonons or spin–orbit coupling, but for the values that name the coupling", "program": "dft"}, "notes": ["HSE06's band edges were sought on its k-mesh, at points where the ground state's bands lie at or near their edges, and where its own levels pointed to a narrower gap. So a place that symmetry doesn't fix is usually taken from those bands, and is only rough.", "Coordinates of k are in the reciprocal axes of the conventional cell."], "values": {"band_gap_eV": 4.54, "gap_type": "indirect", "valence_top_at": "near k = (0.22, 0.28, 0.01)", "conduction_bottom_at": "Γ", "least_direct_gap_eV": 4.76, "least_direct_gap_at": "near k = (0.03, 0, 0.01)", "band_gap_with_spin_orbit_eV": 4.54}, "structure": {"cell": {"a": 7.949, "c": 4.348}, "sites": [["Li", "3e", 0.2955, 0, 0], ["Mg", "3f", 0.6374, 0, 0.5], ["Al", "1b", 0, 0, 0.5], ["Al", "2d", "1/3", "2/3", 0.0034], ["H", "6g", 0.0941, 0.8852, 0.2812], ["H", "6g", 0.127, 0.5461, 0.2294], ["H", "6g", 0.2222, 0.7625, 0.7789]], "relaxed_in": "r²SCAN", "starting_structure": "a calculated one from the Materials Project"}, "ground_state": {"method": "r²SCAN", "program": "dft", "energy_above_hull_meV_per_atom": 0, "band_gap_eV": 4.06, "magnetic_order": "none"}, "notes_on_the_results": {"notes": ["Spin–orbit coupling doesn't change the gap in r²SCAN on this structure, and so is taken not to change HSE06's."], "on_the_method": {"known_error": "In our tests on crystals other than halides to which it gave 4 to 6 eV, HSE06 missed 14 measured band gaps by 0.4 eV on average, nearly always too narrow, and 28 edges of absorption by as much, either way."}}, "run_times": {"this_property": ["HSE06 single point with band energies (27 atoms, 36 k-points, bands at 4 k-points): 22 s on 16 vCPUs (AMD EPYC).", "r²SCAN+SOC single point with band energies (27 atoms, 36 k-points, with a search for the band edges over many further k-points): 18 s on 16 vCPUs (AMD EPYC).", "Together these used 11 vCPU-minutes.", "Of these, the runs added for a study of the band edges with spin–orbit coupling (methods run: r²SCAN+SOC) used 4.8 vCPU-minutes.", "A calculation may also rest on runs that weren't added for it."]}}